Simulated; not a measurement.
{"formula": "LiBaPt2Sn2", "space_group": "P-3m1", "property": "electric field gradients and quadrupole couplings", "method": {"name": "r²SCAN", "program": "dft", "known_error": "These runs use's own PAW data, which differ from the ground state's."}, "notes": ["The gradients are for atoms at rest. Vzz is the tensor's principal value of largest size. A coupling is the size of eQVzz/h, for the isotope's tabulated quadrupole moment Q (Stone, IAEA, INDC(NDS)-0833, 2021).", "Spin–orbit coupling is left out, which can move the gradients at and beside Pt and Sn. In our tests it moved some heavy elements' by next to nothing, and Bi's in Bi₂Se₃ by over half.", "We haven't compared a gradient at Pt with measurement, so the known error doesn't cover it."], "caution": "Some of these results are doubtful; see the notes after them.", "values": {"sites": {"Li": {"Vzz_1e21_V_per_m2": 0.04}, "Ba": {"Vzz_1e21_V_per_m2": -9.05, "asymmetry": 0.0, "isotope": "137Ba", "quadrupole_coupling_size_MHz": 51.7, "highest_NQR_line_MHz": 25.8}, "Pt": {"Vzz_1e21_V_per_m2": 11.1, "asymmetry": 0.0, "Vzz_axis": "along c (towards a neighbouring Sn)"}, "Sn": {"Vzz_1e21_V_per_m2": 9.35, "asymmetry": 0.0}}}, "structure": {"cell": {"a": 4.607, "c": 7.773}, "sites": [["Li", "1a", 0, 0, 0], ["Ba", "1b", 0, 0, 0.5], ["Pt", "2d", "1/3", "2/3", 0.1801], ["Sn", "2d", "1/3", "2/3", 0.8281]], "relaxed_in": "r²SCAN", "starting_structure": "a calculated one from the Alexandria database"}, "ground_state": {"method": "r²SCAN", "program": "dft", "energy_above_hull_meV_per_atom": 7, "magnetic_order": "none"}, "notes_on_the_results": {"notes": ["At Pt, a coarser mesh of k-points changes the gradient by 7%.", "By Löwdin's projections in the DFT code, Pt's d orbitals hold 9.15 electrons, and dxy + dx²−y² − (dxz + dyz)/2 − dz² is −0.02, with z along the axis of Vzz. These counts move charge from anions to cations, so they compare only between sites with like neighbours, and to about 0.03 electron. A positive imbalance makes Vzz more positive, but uneven p orbitals, which aren't counted, often outweigh it.", "The gradient at Pt is what is left of large parts that cancel.", "At Li, Ba and Sn, a coarser mesh of k-points may change the gradient by up to a quarter, or by 0.04 × 10²¹ V/m² where it is small.", "At Li the asymmetry comes out as 0.00, and 7Li's coupling and highest NQR line as 0.038 and 0.019 MHz. Only Vzz is given as a value, and it shows only that the gradient is near zero, since in a metal so small a one may be mostly the k-mesh's noise."]}, "run_times": {"this_property": ["r²SCAN single point with electric field gradients (6 atoms, 3,564 k-points): 26 s on 4 vCPUs (Intel Xeon).", "r²SCAN single point with electric field gradients on a coarser k-mesh as a check (6 atoms, 1,536 k-points): 10 s on 4 vCPUs (AMD EPYC).", "r²SCAN single point (6 atoms, 847 k-points): 27 s on 4 vCPUs (Intel Xeon).", "Together these used 4.2 vCPU-minutes."]}}